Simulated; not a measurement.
{"formula": "Ba2AgAuP2", "space_group": "P-6m2", "property": "relaxed structure and formation energy", "method": {"name": "r²SCAN+rVV10", "program": "dft"}, "notes": ["A learned potential took the relaxation's first steps, and DFT finished it. No distortion of lower symmetry was looked for, except any that an order of spins or orbitals brings, so the crystal may be unstable against one.", "The values with spin–orbit coupling rest on a further run, with no atom moved. All the others leave it out.", "The hull is built from a list of measured and predicted phases of these elements, in the same method. Most of those were relaxed by a learned potential and then loosely by DFT, which in a few left the potential's cell as it was.", "In our tests the cohesive energies of 22 transition metals missed by 0.4 eV per atom on average, and a compound carries its elements' errors in proportion.", "A label such as P1 counts that element's sites, in the structure's order.", "The formation energy is relative to bcc Ba, fcc Ag, fcc Au and black P (measured enthalpies usually start from red P or else from white P, which lies higher).", "Our list of phases has no other structure of this formula, so none was compared."], "caution": "Some of these results are doubtful; see the notes after them.", "structure": {"cell": {"a": 4.445, "c": 8.951}, "sites": [["Ba", "2g", 0, 0, 0.2501], ["Ag", "1c", "1/3", "2/3", 0], ["Au", "1f", "2/3", "1/3", 0.5], ["P", "1d", "1/3", "2/3", 0.5], ["P", "1e", "2/3", "1/3", 0]], "relaxed_in": "r²SCAN+rVV10", "before_relaxation": {"source": "a calculated one from the Open Quantum Materials Database", "space_group": "P-6m2", "cell": {"a": 4.498, "c": 9.115}, "sites": [["Ba", "2g", 0, 0, 0.2499], ["Ag", "1c", "1/3", "2/3", 0], ["Au", "1f", "2/3", "1/3", 0.5], ["P", "1d", "1/3", "2/3", 0.5], ["P", "1e", "2/3", "1/3", 0]]}}, "values": {"formation_energy_eV_per_atom": -0.964, "energy_above_hull_meV_per_atom": 1, "cohesive_energy_eV_per_atom": 4.05, "band_gap_eV": 0.0, "states_at_fermi_level_per_eV_per_atom": 0.018, "unenhanced_sommerfeld_coefficient_mJ_per_K2_per_mol_of_atoms": 0.04, "density_g_per_cm3": 6.95, "volume_Å3_per_atom": 25.53, "magnetic_order": "none", "formation_energy_with_spin_orbit_eV_per_atom": -0.967, "band_gap_with_spin_orbit_eV": 0.0, "states_at_fermi_level_with_spin_orbit_per_eV_per_atom": 0.017, "dimensions_of_bonding": 3, "is_polar": false, "nearest_neighbours_Å": {"Ag–P": 2.57, "Au–P": 2.57, "Ba–Au": 3.4}, "neighbours": {"Ba": "3 Au at 3.40 Å, 6 P (3 at 3.40 and 3 at 3.41 Å) and 3 Ag at 3.41 Å [BaP₆ octahedron, angles 81 to 99°]", "Ag": "3 P at 2.57 Å and 6 Ba at 3.41 Å [AgP₃ trigonal plane]", "Au": "3 P at 2.57 Å and 6 Ba at 3.40 Å [AuP₃ trigonal plane]", "P1": "3 Au at 2.57 Å and 6 Ba at 3.40 Å", "P2": "3 Ag at 2.57 Å and 6 Ba at 3.41 Å"}, "lowest_mixture_of_other_formulas": [{"formula": "BaAgP", "space_group": "P6_3/mmc", "share_of_atoms": 0.5, "formation_energy_eV_per_atom": -0.892, "structure_is_from": "the Materials Project"}, {"formula": "BaAuP", "space_group": "P6_3/mmc", "share_of_atoms": 0.5, "formation_energy_eV_per_atom": -1.039, "structure_is_from": "the Materials Project"}], "energy_above_that_mixture_meV_per_atom": 1}, "notes_on_the_results": {"notes": ["The states at the Fermi level are averaged over about 0.1 eV. The mesh of k-points doesn't resolve so few, so they and the Sommerfeld coefficient are only rough.", "Through its 6 P, Ba shares faces with 2 Ba, edges with 6 Ba, 3 Ag and 3 Au, and corners with 12 Ba (Ba–P–Ba 136°), 3 Ag and 3 Au. Through its 3 P, Ag shares edges with 6 Ba, and corners with 6 Ba and 6 Ag (Ag–P–Ag 120°). Through its 3 P, Au shares edges with 6 Ba, and corners with 6 Ba and 6 Au (Au–P–Au 120°).", "No lower state came from starting with parallel spins.", "It has no gap, as the valence and conduction bands overlap, by at least 0.22 eV.", "With spin–orbit coupling it has no gap, as the valence and conduction bands overlap by at least 0.20 eV. Without it there is none, as they overlap by at least 0.22 eV. The two overlaps come from different k-points, so a change in them needn't all be the coupling's."], "on_the_method": {"known_error": "On compounds with a large volume per atom in our tests, it missed measured formation enthalpies by 0.06 eV per atom and volumes by 1.7% on average. Its competing phases and elements may have used any of our builds. Put on one zero, their energies agreed within 0.13 meV per atom in nine of ten, but about one magnetic run in fifty ended in another state."}}, "run_times": {"relaxation_and_ground_state": ["The learned potential PET-MAD, first guess at the structure, which DFT may not use (6 atoms): 12 s on 4 vCPUs (AMD EPYC).", "r²SCAN+rVV10 single point, 5 runs (6 atoms): from 8 s (256 k-points, light settings) to 15 s (256 k-points, spin-polarised, light settings) on 4 vCPUs (AMD EPYC), summing to 60 s.", "r²SCAN+rVV10 relaxation (6 atoms, 405 k-points, 5 steps): 11 s on 16 vCPUs (AMD EPYC).", "r²SCAN+rVV10 single point with band energies, 2 runs (6 atoms, 405 k-points): 8 s (bands at 147 k-points) and 12 s (bands at 413 k-points) on 16 vCPUs (AMD EPYC).", "r²SCAN+rVV10 single point with band energies, 2 runs (6 atoms, 405 k-points): 13 s (bands at 6 k-points) and 14 s (bands at 9 k-points) on 4 vCPUs (AMD EPYC).", "r²SCAN+rVV10 single point with density of states (6 atoms, 196 k-points, 1,568-point k-mesh for the density of states): 15 s on 4 vCPUs (AMD EPYC).", "r²SCAN+rVV10+SOC single point with density of states (6 atoms, 196 k-points, 1,568-point k-mesh for the density of states): 19 s on 16 vCPUs (AMD EPYC).", "r²SCAN+rVV10+SOC single point with band energies (6 atoms, 196 k-points, bands at 10 k-points): 8 s on 16 vCPUs (AMD EPYC).", "Together these used 23 vCPU-minutes."]}}